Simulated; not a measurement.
{"material": "amorphous SiO₂/largely crystalline HfO₂ with an oxide layer of 50% Dy and 50% Ra", "family": "dipole layers between amorphous silica and largely crystalline hafnia", "design": {"dopant": "Dy", "codopant": "Ra", "share": 50}, "added_cations_1e14_per_cm2": {"Dy": 3.63, "Ra": 3.63}, "method": "Learned potentials made this structure. NEP89 quenched the two films, and PET-MAD relaxed them, and then, with every mass set to 25 u, melted the middle of the stack at 5000 K, held it at 3200 K for 4.5 ps, cooled it to 1400 K in 9 ps and then to 100 K, and relaxed it. r²SCAN in our DFT code at 500 eV (PAW, Γ point, dipole correction) then relaxed it for up to 12 steps, towards 0.12 eV/Å. Atoms tagged 0 stayed where the potentials put them, and those tagged 2 moved as one body. The undoped stacks' and crystalline oxides' values were calculated beforehand in our DFT code, with the same PAW files. A threshold shift is the vacuum step of a blank, which is the same stack with a layer of HfO₂, less this stack's. The learned potential is poor for open 4f shells, so it melted Y in place of Dy, and only the DFT relaxation tells the two apart. There Dy is trivalent, with its 4f electrons held in the core, so their levels are left out of the gap.", "check_against_measurements": "This method missed its check: for six elements, differences between mean shifts were 0.32 V off, where 0.25 was allowed and predicting no change gives 0.44. That supports a large change's direction, and not its size. The other quantities are unchecked. Measured with Dy alone, in other stacks: about −0.25 V from a 1 nm cap, of which an unknown share reached the interface (Van Elshocht et al., Journal of Vacuum Science and Technology B 27, 209, 2009). No measured shift was compared for Ra.", "limits": "There is no silicon channel, gate metal or fixed charge, and the layer was put at the interface by hand. The potentials have no explicit long-range electrostatics. PET-MAD's energies favour large dipoles more than r²SCAN's do, so it probably exaggerates differences between layers. The slab's free faces can set its gap. The melt's height is fixed by an assumed volume for each oxide, which the added thickness mostly repeats.", "note": "This is one small glass. Its step scatters from glass to glass by 0.6 to 1.2 V, depending on the layer, so only the mean of many is a prediction. A state's shares are as our DFT code divides it among the atoms, and another division would give other shares.", "caution": "Some of these results are doubtful; see the notes after them.", "zero_of_the_shifts": "The blank only adds HfO₂ to HfO₂, which should shift nothing, yet its vacuum step lies 0.26 ± 0.05 V from that of the stack with no layer, for an unknown cause. So the zero of these shifts is unsure by about that much, and those from the blank were mostly more negative than the measured ones.", "threshold_shift_of_all_cells_V": {"mean": -0.805, "standard_error": 0.084, "cells": 126, "mean_from_the_stack_with_no_layer": -0.534}, "r2SCAN": {"vacuum_step_hafnia_less_silica_eV": 0.297, "slab_gap_eV": 3.792, "highest_filled_state_shares": {"O": 0.95, "Si": 0.0, "Hf": 0.05, "Dy": 0.0, "Ra": 0.01}, "lowest_empty_state_shares": {"O": 0.73, "Si": 0.22, "Hf": 0.01, "Dy": 0.03, "Ra": 0.01}, "threshold_shift_V": -2.193, "largest_force_left_eV_per_angstrom": 0.076, "dopants": {"Dy": {"effective_coordination_number": 5.88, "oxygen_bond_angstrom": 2.255, "share_of_its_oxygens_on_Si": 0.35, "share_of_its_oxygens_on_Hf": 0.7}, "Ra": {"effective_coordination_number": 6.59, "oxygen_bond_angstrom": 2.816, "share_of_its_oxygens_on_Si": 0.38, "share_of_its_oxygens_on_Hf": 0.67}}, "Si_O_Si_bridges": 44, "oxygens_on_one_Si": 8, "O_O_bonds": 0}, "structure_from_the_learned_potentials": {"cell_angstrom": [10.5, 10.5, 30.0], "elements": "O O O O Si Si O Si Si Si Si O O Si O O O O Si O O O Si O O O Si Si O Si Si Si Si O O O O Si O O O Si O Si O O O O Si O O O O O O Si Si O Si O O O O O Si O O O O Si O O Hf O O O O O O O O O O O O O O Hf O Hf O Hf O O Hf O O O O O Hf Hf O Hf O O O O O Hf O Hf Hf Hf O Hf O Hf O Hf O O O O O O Hf Hf Hf O Hf O O O Hf Hf Hf O O O O Hf Hf O O O O O O Dy Dy Ra O Ra O Dy O Ra Dy O Ra O", "tags": "111001101011111101001001001001000101011101111011100000110100111010100101112111121122211222112212121121212222222112221212121211122212112121121112111111111111111111", "positions_angstrom": [[1.385, 4.233, 11.613], [1.199, 4.521, 14.271], [3.663, 10.485, 13.11], [1.158, 9.436, 7.513], [10.282, 9.322, 8.319], [6.893, 4.496, 11.54], [2.37, 8.549, 12.173], [3.871, 9.848, 6.827], [2.232, 4.498, 13.057], [7.702, 5.45, 6.778], [3.908, 0.197, 9.734], [7.602, 4.536, 12.964], [1.38, 6.59, 10.729], [8.938, 7.84, 13.224], [6.155, 9.639, 13.124], [5.445, 3.832, 11.825], [6.388, 6.367, 6.579], [1.184, 0.462, 12.772], [8.786, 3.986, 9.171], [4.925, 8.612, 6.657], [10.241, 4.571, 9.66], [4.45, 1.598, 9.148], [5.206, 7.167, 7.34], [9.2, 0.124, 12.019], [5.641, 7.363, 8.905], [8.546, 9.056, 5.739], [6.481, 8.836, 14.507], [4.771, 2.083, 7.635], [7.656, 3.997, 6.044], [1.203, 5.062, 10.167], [1.164, 9.407, 5.901], [3.706, 4.853, 8.235], [9.131, 0.048, 6.142], [4.803, 4.941, 9.419], [3.899, 6.18, 7.3], [7.925, 3.703, 10.528], [9.299, 10.493, 7.772], [4.939, 3.202, 13.231], [5.529, 1.665, 13.074], [4.053, 7.042, 10.873], [9.624, 7.906, 7.858], [9.57, 9.176, 11.409], [2.841, 6.021, 12.896], [10.169, 0.779, 13.216], [5.072, 10.375, 10.872], [0.422, 7.996, 5.493], [2.568, 0.22, 10.643], [6.56, 5.989, 10.998], [5.286, 6.35, 10.093], [3.931, 3.467, 7.403], [6.352, 2.299, 7.503], [4.395, 0.877, 6.592], [0.125, 0.099, 5.435], [2.744, 9.601, 5.642], [8.134, 8.709, 14.372], [2.392, 10.166, 12.164], [9.46, 7.758, 6.223], [8.322, 8.112, 11.686], [7.792, 2.586, 6.849], [8.871, 6.288, 6.002], [9.126, 6.423, 13.909], [9.763, 2.308, 13.057], [10.369, 8.502, 12.743], [8.246, 1.367, 5.86], [5.135, 0.176, 12.48], [8.867, 2.793, 8.06], [0.897, 6.804, 16.506], [2.251, 5.004, 8.934], [7.91, 5.144, 8.384], [2.651, 7.075, 11.651], [3.472, 9.816, 8.415], [10.281, 9.285, 9.959], [10.087, 5.351, 16.457], [3.23, 2.511, 20.909], [1.495, 9.454, 24.562], [5.943, 7.976, 18.689], [0.704, 7.971, 19.225], [5.943, 5.521, 16.953], [5.687, 5.826, 20.069], [6.737, 5.956, 24.565], [7.899, 4.244, 18.929], [5.737, 9.398, 20.827], [1.809, 7.704, 22.745], [9.553, 9.459, 24.512], [9.549, 5.963, 24.519], [0.037, 4.614, 18.209], [6.484, 2.474, 17.024], [5.59, 0.706, 24.133], [4.34, 4.214, 22.552], [8.182, 5.96, 23.043], [3.142, 9.457, 20.838], [4.624, 7.6, 20.352], [4.34, 0.706, 22.547], [7.065, 4.208, 22.749], [7.089, 6.185, 18.547], [7.064, 0.708, 22.749], [3.24, 5.818, 20.804], [4.296, 5.966, 24.51], [8.383, 2.496, 20.873], [3.727, 2.132, 16.251], [5.594, 4.208, 24.136], [4.472, 0.785, 20.48], [7.064, 7.708, 22.751], [4.516, 4.102, 20.537], [1.813, 0.706, 22.745], [9.592, 0.708, 22.559], [9.551, 2.458, 24.514], [6.738, 9.458, 24.565], [1.81, 4.21, 22.739], [2.928, 9.456, 23.029], [4.296, 9.459, 24.502], [9.734, 0.952, 20.389], [2.165, 9.434, 18.99], [0.347, 0.706, 24.14], [9.591, 4.21, 22.56], [5.589, 7.707, 24.137], [9.957, 0.352, 14.753], [0.348, 4.207, 24.14], [8.309, 0.764, 18.9], [0.345, 7.705, 24.143], [8.663, 9.478, 20.891], [1.494, 5.953, 24.563], [8.414, 7.861, 18.9], [1.494, 2.46, 24.556], [5.812, 0.502, 18.826], [0.278, 2.63, 20.067], [6.93, 2.41, 19.032], [2.93, 5.958, 23.031], [8.18, 9.458, 23.041], [4.297, 2.459, 24.501], [9.549, 4.235, 20.285], [6.738, 2.458, 24.56], [3.07, 4.805, 17.358], [0.484, 0.078, 19.067], [8.182, 2.458, 23.039], [9.685, 7.512, 20.486], [2.929, 2.459, 23.027], [9.053, 4.078, 15.275], [8.331, 6.017, 20.837], [9.592, 7.705, 22.559], [0.333, 5.792, 20.577], [4.742, 3.767, 16.791], [7.137, 9.491, 19.439], [4.339, 7.706, 22.549], [5.917, 7.337, 14.529], [5.46, 3.9, 14.615], [8.437, 6.345, 16.785], [3.32, 7.661, 18.842], [4.972, 3.405, 18.726], [7.159, 5.549, 15.024], [9.791, 4.347, 13.147], [7.692, 1.696, 14.981], [5.8, 2.381, 20.754], [3.465, 7.143, 15.914], [3.328, 3.329, 13.175], [1.812, 6.02, 18.977], [3.251, 0.712, 18.873], [1.449, 2.308, 17.589], [4.5, 0.324, 17.0], [6.077, 9.762, 15.761], [9.964, 8.968, 16.638], [2.633, 9.526, 17.0]]}, "structure_after_r2SCAN": {"cell_angstrom": [10.5, 10.5, 30.0], "elements": "O O O O Si Si O Si Si Si Si O O Si O O O O Si O O O Si O O O Si Si O Si Si Si Si O O O O Si O O O Si O Si O O O O Si O O O O O O Si Si O Si O O O O O Si O O O O Si O O Hf O O O O O O O O O O O O O O Hf O Hf O Hf O O Hf O O O O O Hf Hf O Hf O O O O O Hf O Hf Hf Hf O Hf O Hf O Hf O O O O O O Hf Hf Hf O Hf O O O Hf Hf Hf O O O O Hf Hf O O O O O O Dy Dy Ra O Ra O Dy O Ra Dy O Ra O", "tags": "111001101011111101001001001001000101011101111011100000110100111010100101112111121122211222112212121121212222222112221212121211122212112121121112111111111111111111", "positions_angstrom": [[1.423, 4.125, 11.541], [1.165, 4.34, 14.193], [3.882, 10.274, 13.066], [1.158, 9.436, 7.513], [10.282, 9.322, 8.319], [6.877, 4.453, 11.467], [2.473, 8.449, 12.122], [3.871, 9.848, 6.827], [2.233, 4.353, 13.013], [7.702, 5.45, 6.778], [3.954, 0.172, 9.725], [7.626, 4.47, 12.849], [1.377, 6.527, 10.751], [9.13, 7.61, 13.18], [6.404, 9.548, 12.944], [5.421, 3.806, 11.713], [6.388, 6.367, 6.579], [1.366, 0.284, 12.899], [8.786, 3.986, 9.171], [4.925, 8.612, 6.657], [10.233, 4.562, 9.659], [4.45, 1.598, 9.148], [5.206, 7.167, 7.34], [9.351, -0.081, 12.05], [5.641, 7.363, 8.905], [8.546, 9.056, 5.739], [6.616, 8.594, 14.286], [4.771, 2.083, 7.635], [7.656, 3.997, 6.044], [1.206, 5.019, 10.166], [1.164, 9.407, 5.901], [3.706, 4.853, 8.235], [9.131, 0.048, 6.142], [4.859, 4.912, 9.351], [3.899, 6.18, 7.3], [7.906, 3.628, 10.472], [9.299, 10.493, 7.772], [4.958, 3.064, 13.084], [5.597, 1.568, 12.805], [4.059, 6.907, 10.858], [9.624, 7.906, 7.858], [9.721, 8.998, 11.408], [2.843, 5.88, 12.885], [10.325, 0.605, 13.231], [5.171, 10.238, 10.736], [0.422, 7.996, 5.493], [2.669, 0.202, 10.699], [6.61, 5.952, 10.924], [5.314, 6.31, 10.067], [3.931, 3.467, 7.403], [6.352, 2.299, 7.503], [4.395, 0.877, 6.592], [0.125, 0.099, 5.435], [2.744, 9.601, 5.642], [8.277, 8.488, 14.274], [2.548, 10.05, 12.193], [9.46, 7.758, 6.223], [8.525, 7.873, 11.628], [7.792, 2.586, 6.849], [8.871, 6.288, 6.002], [9.368, 6.205, 13.853], [9.966, 2.111, 12.891], [10.546, 8.317, 12.709], [8.246, 1.367, 5.86], [5.301, 0.026, 12.344], [8.867, 2.793, 8.06], [1.078, 6.465, 16.424], [2.251, 5.004, 8.934], [7.91, 5.144, 8.384], [2.674, 6.956, 11.663], [3.472, 9.816, 8.415], [10.372, 9.228, 9.938], [10.25, 5.055, 16.131], [3.279, 2.14, 20.628], [1.556, 9.073, 24.258], [6.032, 7.578, 18.452], [0.8, 7.666, 19.024], [6.04, 5.18, 16.773], [5.739, 5.439, 19.813], [6.799, 5.575, 24.26], [7.977, 3.83, 18.61], [5.809, 9.003, 20.582], [1.871, 7.323, 22.441], [9.614, 9.078, 24.208], [9.61, 5.582, 24.215], [0.109, 4.233, 17.86], [6.44, 2.013, 16.772], [5.651, 0.325, 23.829], [4.401, 3.832, 22.248], [8.243, 5.578, 22.738], [3.211, 9.104, 20.549], [4.678, 7.221, 20.06], [4.401, 0.325, 22.242], [7.126, 3.827, 22.445], [7.231, 5.817, 18.378], [7.126, 0.326, 22.444], [3.28, 5.472, 20.509], [4.357, 5.585, 24.206], [8.447, 2.11, 20.572], [3.757, 1.874, 15.925], [5.655, 3.827, 23.832], [4.527, 0.446, 20.2], [7.125, 7.327, 22.447], [4.515, 3.753, 20.231], [1.874, 0.325, 22.44], [9.653, 0.327, 22.254], [9.613, 2.076, 24.209], [6.8, 9.077, 24.26], [1.871, 3.829, 22.435], [2.989, 9.074, 22.724], [4.358, 9.078, 24.197], [9.79, 0.566, 20.076], [2.268, 9.117, 18.694], [0.408, 0.325, 23.835], [9.652, 3.829, 22.255], [5.65, 7.326, 23.833], [10.058, 0.243, 14.762], [0.409, 3.826, 23.836], [8.369, 0.371, 18.6], [0.406, 7.324, 23.839], [8.73, 9.112, 20.611], [1.555, 5.572, 24.259], [8.505, 7.528, 18.635], [1.556, 2.079, 24.252], [5.871, 0.126, 18.601], [0.327, 2.24, 19.724], [6.973, 2.023, 18.78], [2.991, 5.576, 22.727], [8.241, 9.077, 22.736], [4.358, 2.077, 24.196], [9.634, 3.833, 19.929], [6.8, 2.076, 24.256], [3.17, 4.453, 17.195], [0.558, -0.276, 18.758], [8.243, 2.076, 22.735], [9.768, 7.149, 20.196], [2.99, 2.078, 22.722], [9.039, 3.81, 15.008], [8.368, 5.649, 20.47], [9.653, 7.324, 22.254], [0.372, 5.408, 20.239], [4.793, 3.449, 16.577], [7.181, 9.115, 19.189], [4.4, 7.325, 22.244], [6.074, 7.093, 14.19], [5.532, 3.696, 14.453], [8.586, 6.005, 16.591], [3.392, 7.332, 18.539], [5.051, 2.993, 18.483], [7.248, 5.32, 14.935], [9.773, 4.126, 12.97], [7.7, 1.435, 14.724], [5.86, 2.028, 20.508], [3.697, 6.949, 15.822], [3.341, 3.19, 13.075], [1.842, 5.678, 18.616], [3.319, 0.397, 18.594], [1.414, 1.885, 17.189], [4.585, 0.118, 16.742], [6.091, 9.437, 15.544], [10.063, 8.666, 16.551], [2.722, 9.276, 16.711]]}, "notes_on_the_results": {"known_limit": "Where our DFT code holds a lanthanide's 4f shell in the core, it uses pslibrary's PAW files with an added f projector. That projector was set by agreement with VASP, so a repeat in VASP isn't wholly independent. "}, "run_times": ["melt and quench of 2 cells with the learned potential PET-MAD, 64 runs (162 atoms): 3,016 to 5,166 s each on 4 vCPUs (AMD EPYC, Intel Xeon).", "r²SCAN relaxation in our DFT code, 126 runs (162 atoms): 286 to 3,027 s each on 16 vCPUs (AMD EPYC, Intel Xeon).", "HSE06 single point in our DFT code, 4 runs (162 atoms): 567 to 840 s each on 16 vCPUs (AMD EPYC)."]}